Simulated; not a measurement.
{"formula": "Cu2ZnGeSe4", "space_group": "I-4", "property": "relaxed structure and ground state", "method": {"name": "PBE+D3", "program": "dft", "in_general": "The crystal is relaxed with density functional theory in a plane-wave PAW code, using PBE+D3, with spin. That is PBE, a GGA functional, with the D3(BJ) correction for dispersion forces. DFT starts from a learned potential's guess (PET-MAD or PET-OMat) where that lies near the starting structure, and from the starting structure too where the guess goes far. A few collinear magnetic orders are tried wherever a moment survives, and the relaxation keeps the starting symmetry unless such an order lowers it. All this is at 0 K, for perfectly ordered crystals, without zero-point energy, spin–orbit coupling or a Hubbard U."}, "structure": {"cell": {"a": 5.584, "c": 11.099}, "sites": [["Cu", "2a", 0, 0, 0], ["Cu", "2c", 0, 0.5, 0.25], ["Zn", "2b", 0, 0, 0.5], ["Ge", "2d", 0, 0.5, 0.75], ["Se", "8g", 0.2433, 0.2468, 0.125]], "relaxed_in": "PBE+D3", "starting_structure": "a calculated one from the Open Quantum Materials Database", "before_relaxation": {"space_group": "I-4", "cell": {"a": 5.679, "c": 11.235}, "sites": [["Cu", "2a", 0, 0, 0], ["Cu", "2c", 0, 0.5, 0.25], ["Zn", "2b", 0, 0, 0.5], ["Ge", "2d", 0, 0.5, 0.75], ["Se", "8g", 0.2434, 0.2463, 0.1252]]}}, "values": {"volume_Å3_per_atom": 21.63, "density_g_per_cm3": 5.58, "formation_energy_eV_per_atom": -0.309, "band_gap_eV": 0.0, "magnetic_order": "none"}, "notes_on_the_results": {"notes": ["Relaxed Cu₂ZnGeSe₄: space group I-4, 8 atoms in the primitive cell, 21.63 Å³ per atom, 5.58 g/cm³", "Neighbours: Cu1 has 4 Se at 2.38 Å [CuSe₄ tetrahedron]. Cu2 has 4 Se at 2.40 Å [CuSe₄ tetrahedron]. Zn has 4 Se at 2.45 Å [ZnSe₄ tetrahedron]. Ge has 4 Se at 2.42 Å [GeSe₄ tetrahedron]. Se has 2 Cu at 2.38 and 2.40 Å, 1 Ge at 2.42 Å and 1 Zn at 2.45 Å. The shortest Cu–Cu distance is 3.94 Å, Cu–Zn 3.94 Å, Cu–Ge 3.94 Å and Zn–Ge 3.94 Å.", "Formation energy: −0.309 eV per atom, from fcc Cu (space group Fm-3m), hcp Zn (space group P6_3/mmc), Ge (space group Fd-3m) and trigonal Se (space group P3_121).", "Magnetism: no moments. No lower state came from starting with parallel spins.", "Band gap (PBE+D3): none, or under 0.05 eV, as the valence and conduction bands touch or nearly do. They are at most 0.01 eV apart, and the search goes no further. The density of states at the Fermi level, averaged over about 0.1 eV, is under 0.02 per eV per atom."]}, "run_times": {"this_calculation": ["The learned potential PET-MAD, first guess at the structure, which DFT may not use (8 atoms): 13 s on 4 vCPUs (AMD EPYC).", "PBE+D3 single point, 5 runs (8 atoms): from 7 s (4×4×4 k-mesh, spin-polarised) to 28 s (600 k-points) on 4 vCPUs (AMD EPYC), summing to 80 s.", "PBE+D3 relaxation (8 atoms, 245 k-points, 5 steps): 28 s on 4 vCPUs (AMD EPYC).", "PBE+D3 single point with band energies, 3 runs (8 atoms, 245 k-points): from 12 s (bands at 16 k-points) to 37 s (bands at 168 k-points) on 4 vCPUs (AMD EPYC), summing to 63 s.", "PBE+D3 single point with band energies (8 atoms, 245 k-points, bands at 641 k-points): 31 s on 16 vCPUs (AMD EPYC).", "s-dftd3, D3 dispersion energies at several volumes (8 atoms): 1 s on 4 vCPUs (AMD EPYC).", "Together these used 21 vCPU-minutes."]}}